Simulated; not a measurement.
{"formula": "SnTe", "space_group": "Fm-3m", "property": "core-level shift in X-ray photoemission", "of": {"line": "Te 3d", "reference": "NiTe₂, in space group 164"}, "method": {"name": "r²SCAN without spin–orbit coupling, with a core electron lifted to the Fermi level on one atom in a supercell of 32 atoms, and the valence electrons relaxed (ΔSCF). Our own script subtracts the reference crystal's result", "program": "VASP 6.6.1", "known_error": "In our tests on 43 lines of metals it missed the measured shifts by 0.3 eV on average, and Pd's and Pt's in intermetallics were about 0.6 too high."}, "notes": ["A positive shift is a higher binding energy than the reference's. The initial-state part is from the level's depth in the ground state, and the screening part is positive where the hole is screened less well than in the reference. Satellites, vibrations and surfaces are left out.", "The level's depth is from the crystal's own cell, and the screening part from two runs of the supercell with the same settings, with the hole and without. There the hole's atom is a species of its own, and the others may have softer PAW files.", "The reference was calculated at its measured structure.", "The remaining notes are on the crystal's structure and ground state.", "The ground state's two gaps alone don't show whether spin–orbit coupling has inverted the bands."], "caution": "Some of these results are doubtful; see the notes after them.", "values": {"binding_energy_from_the_fermi_level_eV": 573.25, "binding_energy_shift_eV": 0.63, "initial_state_part_eV": -0.05, "screening_part_eV": 0.68, "counted_from": "the Fermi level", "reference_counted_from": "the Fermi level"}, "structure": {"cell": {"a": 6.328}, "sites": [["Sn", "4a", 0, 0, 0], ["Te", "4b", 0.5, 0.5, 0.5]], "relaxed_in": "r²SCAN+rVV10", "starting_structure": "a measured one from the Crystallography Open Database"}, "ground_state": {"method": "r²SCAN+rVV10", "program": "our DFT code", "energy_above_hull_meV_per_atom": 0, "magnetic_order": "none"}, "notes_on_the_results": {"notes": ["The supercell has few carriers with which to screen the hole, and its Fermi level rises by 0.4 eV, so the energy may be too high by up to that much.", "Its levels on this mesh of k-points leave a gap of 0.3 eV, in whose middle the Fermi level is taken to lie.", "The remaining notes are on the crystal's structure and ground state.", "The ground state's bands, in r²SCAN+rVV10, touch or overlap only slightly, and that functional can close a real gap."]}, "run_times": {"this_property": ["VASP, r²SCAN ground state with its core levels, 2 runs: 18 s (2 atoms, 15×15×15 k-mesh) and 87 s (3 atoms, 3,757 k-points) on 16 vCPUs (AMD EPYC).", "VASP, r²SCAN ΔSCF core-level binding energy from a ground state and a core-hole run, 2 runs: 2.2 min (32 atoms, 3×3×3 k-mesh) and 10 min (54 atoms, 25 k-points) on 16 vCPUs.", "Together these used 3.8 vCPU-hours.", "Its runs, timed or not, include those on its reference."]}}